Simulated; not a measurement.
{"formula": "Sr3NiIrO6", "space_group": "R-3c", "property": "Raman spectrum", "method": {"name": "harmonic modes at Γ, from force constants by displacements in r²SCAN+U", "program": "The DFT code, with our own scripts for the modes and their symmetries", "known_error": "In our tests on 11 magnets with a gap, ten of them with a U, half of 62 measured Raman lines were met within 1.2%, and nine in ten within 3.8%."}, "notes": ["Only a few kinds of bond are examined in naming a mode's motion, so it may also stretch others.", "The magnetic order has less symmetry than the atoms, and the modes are averaged over its domains, so any splitting that it causes is left out.", "Scattering by magnons is left out.", "The k-points can move a metal's low modes far: in our tests a denser mesh raised one by half in one metal, and made a large imaginary one real in another.", "The values leave out spin–orbit coupling.", "The remaining notes are on the crystal's structure and ground state.", "The ground state's two gaps alone don't show whether spin–orbit coupling has inverted the bands.", "The magnetic orders were compared without spin–orbit coupling, which is strong on Ir, and can change which is lowest.", "r²SCAN+U can choose the wrong magnetic order, or give one to a crystal that really has none."], "caution": "The crystal's structure or ground state is in some doubt; see the notes after the results.", "structure": {"cell": {"a": 9.587, "c": 11.2}, "sites": [["Sr", "18e", 0.3641, 0, 0.25], ["Ni", "6a", 0, 0, 0.25], ["Ir", "6b", 0, 0, 0], ["O", "36f", 0.0247, 0.1735, 0.3856]], "relaxed_in": "r²SCAN+U (U = 2.4 eV on Ni)", "starting_structure": "a calculated one from the Materials Project"}, "values": {"lines_allowed_by_symmetry": 14, "strongest_line_cm-1": null, "strongest_line_percent_of_area": null, "strongest_line_efficiency_1e-9_per_cm_per_sr": null, "total_efficiency_1e-9_per_cm_per_sr": null, "lines": [{"frequency_cm-1": 108, "symmetry": "Eg", "kinetic_energy_and_motion": "Sr 55%, Ni 41%"}, {"frequency_cm-1": 122, "symmetry": "A1g", "kinetic_energy_and_motion": "Sr 100%"}, {"frequency_cm-1": 130, "symmetry": "Eg", "kinetic_energy_and_motion": "Sr 73%, Ni 25%"}, {"frequency_cm-1": 162, "symmetry": "Eg", "kinetic_energy_and_motion": "Sr 84%"}, {"frequency_cm-1": 185, "symmetry": "Eg", "kinetic_energy_and_motion": "Sr 48%, O 45%"}, {"frequency_cm-1": 203, "symmetry": "Eg", "kinetic_energy_and_motion": "O 86%"}, {"frequency_cm-1": 213, "symmetry": "Eg", "kinetic_energy_and_motion": "O 63%, Sr 32%"}, {"frequency_cm-1": 245, "symmetry": "A1g", "kinetic_energy_and_motion": "O 100%"}, {"frequency_cm-1": 340, "symmetry": "Eg", "kinetic_energy_and_motion": "O 99%"}, {"frequency_cm-1": 367, "symmetry": "Eg", "kinetic_energy_and_motion": "O 98%"}, {"frequency_cm-1": 416, "symmetry": "A1g", "kinetic_energy_and_motion": "O 100%"}, {"frequency_cm-1": 574, "symmetry": "Eg", "kinetic_energy_and_motion": "O 100%; stretches Ir–O"}, {"frequency_cm-1": 602, "symmetry": "Eg", "kinetic_energy_and_motion": "O 100%; stretches Ir–O"}, {"frequency_cm-1": 649, "symmetry": "A1g", "kinetic_energy_and_motion": "O 100%; stretches Ir–O"}], "optical_modes_by_where_symmetry_allows_them": {"Raman": "4A1g + 10Eg", "infrared": "6A2u + 11Eu", "neither Raman nor infrared": "5A1u + 6A2g"}}, "ground_state": {"method": "r²SCAN+U", "program": "dft", "energy_above_hull_meV_per_atom": 10, "magnetic_order": "ferrimagnetic", "kind_of_order_is_decided_in_this_method": false}, "notes_on_the_results": {"notes": ["The lines' areas aren't calculated. The DFT code gives a magnet's only in a GGA, and in PBEsol without a U this one has no gap, or almost none.", "A separate calculation of its harmonic spectrum, by frozen waves, found no imaginary mode at its own wavevectors.", "The remaining notes are on the crystal's structure and ground state.", "The magnetic order is undecided, since the lowest states are too close to rank with confidence.", "The gap depends on the order: in r²SCAN+U and on the same k-points, another state, with opposed spins and no net moment, has a gap that is 0.11 eV wider.", "In its magnetic order, a distortion strains the crystal by up to 1.0% and shifts atoms by up to 0.06 Å, which is averaged out in the structure that is given.", "The crystal has moments on Ir, which has no U, and in our tests on such compounds so narrow a gap in r²SCAN+U was typically a seventh of HSE06's."]}, "run_times": {"this_property": ["r²SCAN+U finite-difference Γ-point phonons with their ground state (22 atoms, 320 k-points, spin-polarised): 2.2 h on 16 vCPUs (AMD EPYC).", "PBEsol single point (22 atoms, 32 k-points, spin-polarised): 11 s on 4 vCPUs (AMD EPYC).", "Together these used 35 vCPU-hours."]}}